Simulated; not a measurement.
{"formula": "C12H36AlCl3O6S6", "space_group": "R-3", "property": "effective masses", "method": {"name": "r²SCAN+rVV10 without spin–orbit coupling or phonons, as the bare bands' conductivity masses, averaged over each edge's carriers at 300 K", "program": "The DFT code and BoltzTraP2 26.3.1"}, "notes": ["A carrier's mass is the harmonic mean over directions.", "The distance to the next band is the least at one k-point, among the states within 0.1 eV of the edge.", "Coordinates of k are in the reciprocal axes of the conventional cell.", "The remaining notes are on the crystal's structure and ground state.", "In a crystal of molecules, the gap in r²SCAN+rVV10 was typically 35 to 45% narrower than by G₀W₀ in our tests."], "values": {"electron_mass_mₑ": 3.1, "electron_masses_by_direction_mₑ": {"in the ab plane": 3.8, "along c": 2.4}, "electron_density_of_states_mass_mₑ": 7.0, "effective_density_of_conduction_states_at_300_K_per_cm3": 4.6e+20, "conduction_bottom_at": "zone-boundary point k = (0, 0.5, 1)", "distance_to_the_next_conduction_band_eV": 0.47, "hole_mass_mₑ": 20, "hole_masses_by_direction_mₑ": {"in the ab plane": 24, "along c": 15}, "hole_density_of_states_mass_mₑ": 19, "effective_density_of_valence_states_at_300_K_per_cm3": 2e+21, "valence_top_at": "Γ", "distance_to_the_next_valence_band_eV": 0.0}, "structure": {"cell": {"a": 10.4, "c": 20.946}, "sites": [["Al", "3a", 0, 0, 0], ["H", "18f", 0.0376, 0.4147, 0.4794], ["H", "18f", 0.0449, 0.6119, 0.9597], ["H", "18f", 0.0164, 0.2052, 0.1831], ["H", "18f", 0.0198, 0.7714, 0.6803], ["H", "18f", 0.0438, 0.1871, 0.3915], ["H", "18f", 0.0381, 0.775, 0.4948], ["C", "18f", 0.0121, 0.2622, 0.3691], ["C", "18f", 0.0255, 0.2955, 0.153], ["O", "18f", 0.0327, 0.8687, 0.9491], ["S", "18f", 0.0532, 0.48, 0.7439], ["Cl", "3b", 0, 0, 0.5], ["Cl", "6c", 0, 0, 0.2502]], "relaxed_in": "r²SCAN+rVV10", "starting_structure": "a measured one from the Crystallography Open Database"}, "ground_state": {"method": "r²SCAN+rVV10", "program": "dft", "energy_above_hull_meV_per_atom": 134, "magnetic_order": "none"}, "notes_on_the_results": {"on_the_method": {"known_error": "We have no test on crystals of molecules or on bands as narrow as its electrons' and holes', whose masses depend strongly on the functional, and whose real carriers often hop as small polarons."}}, "run_times": {"this_property": ["r²SCAN+rVV10 single point with band energies, 6 runs (64 atoms, 3×3×3 k-mesh): from 5 s (bands at 1 k-point) to 52 s (bands at 320 k-points) on 16 vCPUs, summing to 2.5 min.", "BoltzTraP2, band interpolation and Boltzmann transport (64 atoms, 7 bands, 358 irreducible k-points): 7 s on 4 vCPUs (AMD EPYC).", "Together these used 41 vCPU-minutes."]}}